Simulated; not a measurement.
{"step": "SiH4* + Cl* → SiH3* + HCl*", "covered_by": "Cl*, 6 in the cell, or 6.0 a nm²", "face": "Rh(111)", "about": "Part of a network of reactions for the thermal atomic layer deposition of Rh on itself. The slab was cut from the crystal at rev-vdW-DF2's lattice (a = 3.811 Å), and is 6.6 Å thick, with its lowest 50% of atoms held. In rev-vdW-DF2's tests of this slab with Cl, CO and an adatom, a finer k-mesh than the energies' moved an energy of adsorption by up to 0.01 eV (0.6%), a wider cell (where the site was the same) by 0.04 eV (2.1%), and more held layers by 0.06 eV (3.0%), where the percentages are of those energies' mean size. The clean slab has no moment in rev-vdW-DF2, but r²SCAN+rVV10 has a magnetic state that is 3 meV an atom lower, which isn't used.", "method": "Plane-wave PAW DFT in our DFT code. rev-vdW-DF2 made the structures and vibrations, from starts that learned potentials proposed, and r²SCAN+rVV10, optB88-vdW and RPBE are single points on those structures. optB88-vdW is close kin to rev-vdW-DF2, so their agreement shows little. RPBE has no dispersion, so it binds large fragments too weakly, to the slab and to each other. A star marks what is adsorbed. Energies are electronic, with no zero-point energy unless they say so. PET-MAD ran with D3 dispersion. The slab is Rh64, with its lowest 32 atoms held, in a cell of 1.01 nm² by 25 Å, with a dipole correction. Its k-mesh is 2×2 shifted for structures and 3×3 shifted for energies, which are extrapolated from a Gaussian smearing of 0.2 eV. Each energy had a search for lower electronic states. rev-vdW-DF2's also tested for a magnet, and the other methods have spin only where it found one. In a bond or a structure the slab's atoms are marked (s) and the layer's (l), and z is from the slab's highest atom under the layer alone. Atoms count as bonded within 1.22 times the sum of their covalent radii plus 0.1 Å, and hollows of different stacking aren't told apart. Wavenumbers are with the slab held still, so by the reduced mass the stretch of a bond to one of its atoms is too low, by up to about half where that atom is much the lighter. The layer is held still too, so the stretch of a heavy atom's bond to one of its light atoms can be several times too low. The layer's copies are spectators, and whatever the equation names is added to them. Every structure has that same count, which stay whole on the slab but are arranged anew, and its energy is taken against the layer alone, as its own search arranged it, which needn't be the lowest way. What is added can squeeze the spectators into the rest of a small cell, which can cost more than on a wide face at this coverage. Only a metal atom that is added, bare or in a complex, may bond to spectators, and not if one of its ligands is their like. Any other bond to one counts as another species, and so as another step. Whether such a layer would form, or last at a process's temperature, isn't tested here. Each reactant and product is at its lowest found, in a cell of its own with the whole layer. But SiH4* was sought by landing the free molecule, so a lower form may lie behind a barrier. A path may pass through such a form, and the values still count from the given one.", "the_layer_alone_in_rev-vdW-DF2": {"copies_by_their_bonds": {"Cl to 3 Rh": 4, "Cl to 2 Rh": 2}}, "search": "The learned potential PET-MAD began 18 scans and 40 guesses with the bonds half made, tried tops in 48 further arrangements of the spectators, and refined the lowest. DFT tried 2 of its lowest paths, and a lower one may exist. Moves between sites, of the spectators too, are taken to be faster than the step.", "known_errors": ["Against 15 barriers of small molecules on Ru, Rh, Ir and NiAl, derived from measurements (three are those of functionals that match molecular beams, one of them RPBE), the mean absolute error was 0.41 eV (46% of the mean size) in rev-vdW-DF2, 0.50 (55%) in r²SCAN+rVV10, 0.35 (39%) in optB88-vdW and 0.16 (18%) in RPBE. On average rev-vdW-DF2 put the 7 from the gas 0.56 eV (77%) too low, the 5 splittings on the surface 0.29 eV (31%) too low and the 3 recombinations 0.28 eV (22%) too high. In rev-vdW-DF2, 29 differences between them of over 0.2 eV (0.87 on average) were 58% off, and 86% had the right sign. So rev-vdW-DF2 missed our pass mark (0.2 eV and 25%, with differences under 50% off and 85% right in sign). RPBE met it. Trends between faces are barely tested. No measured case had a halogen, a precursor or a large ligand, or was on Mo or a silicide.", "That check is of clean faces. Among spectators only two values were checked, water's binding among O on Ru and CO's barrier to burning among O on Rh (with 0.44 of a layer, against the measured 0.5), and the mean absolute error was 0.18 eV (20% of the mean size) in rev-vdW-DF2, 0.33 (37%) in r²SCAN+rVV10, 0.18 (21%) in optB88-vdW and 0.27 (30%) in RPBE. These are too few for a pass.", "A lower arrangement may exist. A fragment that is no step's reactant has seldom had such a start.", "Of 161 random states and tops on covered faces, a search twice as long from another seed found one lower by over 0.1 eV for 29 (18%), by 1.12 eV at most, and only a higher one for 25. It found one for 1 of the 2 that had none.", "In 14 random cases with no spin in the narrower cells, VASP's r²SCAN+rVV10 gave the saddles' heights over their two ends within 0.008 eV of this program's on average (1.0% of their mean size), and 0.04 eV at worst."], "outcome": "The top is a saddle that was converged on DFT's forces, with a negative curvature along its mode. DFT relaxations from its two sides gave the structures before and after it. Those could stop at 0.05 eV/Å, so either may be a shelf and no true minimum.", "top_above_the_reactants_eV": {"covered": {"rev-vdW-DF2": 0.66, "r²SCAN+rVV10": 0.75, "optB88-vdW": 0.67, "RPBE": 0.57, "range": "0.18 eV, 27% of their mean size (0.09 eV without RPBE)"}}, "top_above_the_products_eV": {"covered": {"rev-vdW-DF2": 0.73, "r²SCAN+rVV10": 0.89, "optB88-vdW": 0.69, "RPBE": 0.69, "range": "0.20 eV, 27% of their mean size (0.20 eV without RPBE)"}}, "reaction_energy_eV": {"covered": {"rev-vdW-DF2": -0.07, "r²SCAN+rVV10": -0.13, "optB88-vdW": -0.01, "RPBE": -0.12, "range": "0.12 eV, of values near zero (0.12 eV without RPBE)", "signs": "too near zero to tell"}}, "rates": {"about": "By transition-state theory, at kT/h over the highest in free energy of the top and the two sides, with no tunnelling, diffusion or count of equivalent paths. Where two fragments meet, a constant is per site, and is to be multiplied by both coverages. The adsorbate's atoms vibrate harmonically on a rigid slab, with imaginary modes and those under 50 cm⁻¹ raised to that, which understates the entropy of what is loosely bound. They leave out the layer's own vibrations and the entropy of its arrangements.", "°C": [200, 300, 400], "forward": {"rev-vdW-DF2_zero_point_change_to_the_top_eV": -0.05, "rev-vdW-DF2_prefactor_over_the_top_at_300_°C_per_s": "2.4e+13", "log10_rate_constant_per_s": {"rev-vdW-DF2": [6.8, 8.0, 8.8], "r²SCAN+rVV10": [5.8, 7.2, 8.1], "optB88-vdW": [6.6, 7.9, 8.7], "RPBE": [7.7, 8.7, 9.5], "range": [1.9, 1.5, 1.4], "range_without_RPBE": [1.0, 0.8, 0.7]}}, "backward": {"rev-vdW-DF2_zero_point_change_to_the_top_eV": 0.01, "rev-vdW-DF2_prefactor_over_the_top_at_300_°C_per_s": "9.0e+12", "log10_rate_constant_per_s": {"rev-vdW-DF2": [5.1, 6.5, 7.5], "r²SCAN+rVV10": [3.4, 5.1, 6.3], "optB88-vdW": [5.6, 6.9, 7.8], "RPBE": [5.5, 6.8, 7.7], "range": [2.2, 1.8, 1.5], "range_without_RPBE": [2.2, 1.8, 1.5]}}}, "in_rev-vdW-DF2": {"apart": {"SiH4*": "Si to 2 Rh; H to 1 Rh (×2)", "Cl*": "Cl to 2 Rh", "HCl*": "Cl to 1 Rh", "SiH3*": "Si to 3 Rh; H to 1 Rh (×2)"}, "along_the_path": {"before": {"eV_against_the_top_on_the_structures_mesh": -0.38, "parting_Si1–H4_Å": 1.87, "forming_H4–Cl6_Å": 2.5, "bonded": "Si to 3 Rh; H to 1 Rh (×3); Cl to 1 Rh"}, "top": {"eV_against_the_top_on_the_structures_mesh": 0.0, "parting_Si1–H4_Å": 2.93, "forming_H4–Cl6_Å": 1.31, "bonded": "Si to 3 Rh; H to 1 Rh (×2); Cl to 1 Rh"}, "after": {"eV_against_the_top_on_the_structures_mesh": -0.03, "parting_Si1–H4_Å": 3.99, "forming_H4–Cl6_Å": 1.31, "bonded": "Si to 3 Rh; H to 1 Rh (×2); Cl to 1 Rh"}}, "at_the_top": {"bonds_to_the_slab_Å": {"Si1–Rh(s)": [2.3, 2.34, 2.36], "H2–Rh(s)": [1.64], "H3–Rh(s)": [1.63], "Cl6–Rh(s)": [2.65]}, "own_bonds_Å": {"Si1–H2": 1.79, "Si1–H3": 1.84, "Si1–H5": 1.49, "H4–Cl6": 1.31}, "bader_charge_e": 0.81, "bader_charges_e": {"Si1": 1.78, "H2": -0.25, "H3": -0.2, "H4": 0.3, "H5": -0.58, "Cl6": -0.24}, "work_function_eV": {"the_layer_alone": 5.45, "with_it": 5.64}, "wavenumbers_cm-1": "161i 76 93 101 188 218 317 351 389 475 484 539 755 849 1769 1803 2156 2560", "to_the_nearest_spectators_Å": ["H3–Cl(l) 2.62", "Si1–Cl(l) 3.18", "Cl6–Cl(l) 3.34"], "structure_Å": "Si1 0.00 0.00 1.72; H2 -1.43 1.08 1.63; H3 1.44 1.13 1.66; H4 0.10 -2.84 2.44; H5 0.03 -0.07 3.21; Cl6 1.09 -3.68 2.64; Rh(s) 0.06 -1.51 -0.02; Rh(s) -1.32 0.88 0.00; Rh(s) 1.42 0.87 0.05; Rh(s) 1.37 -3.79 0.01; Cl(l) 3.97 1.02 2.34; Cl(l) -2.81 -1.34 2.35; Cl(l) 1.42 -6.90 1.81"}}, "doubts": ["Some of these results are doubtful; see the notes after them."], "notes_on_the_results": {"doubts": ["SiH4* has a pose 0.18 eV lower in rev-vdW-DF2 that counts as broken, though its Si–H distance is only 1.96 Å, so its energy depends on where a bond is taken to end.", "In rev-vdW-DF2 4 of 6 starts of SiH4* didn't stay as they were. The lowest of those became SiH3* + H*, 0.43 eV below the given state, which may be short-lived.", "On PET-MAD 26 of 56 starts of SiH4* broke up, so it may split where it reaches the slab, as most of those starts put it in a ready hole in the layer. Its state is only the lowest that stayed whole.", "In rev-vdW-DF2 1 of 4 starts of SiH3* didn't stay as they were. The lowest of those became SiH2* + H*, 0.01 eV below the given state, which may be short-lived."]}, "run_times": ["a search for a fragment's layers with the learned potential PET-MAD (80 atoms): 1,320 s on 16 vCPUs (AMD EPYC).", "anneals by molecular dynamics, and relaxations with a learned potential, and not DFT (70 atoms): 82 s on one shared H100.", "relaxations with a learned potential, and not DFT (70 atoms): 1 s on one shared H100.", "rev-vdW-DF2 relaxation of a slab in our DFT code, 4 runs (70 atoms): 43 to 54 s each on 16 vCPUs (AMD EPYC).", "rev-vdW-DF2 single point on a slab in our DFT code, with a search for lower electronic states, 4 runs (70 to 76 atoms): 23 to 357 s each on 16 vCPUs (AMD EPYC, Intel Xeon).", "a search for a fragment's poses with the learned potential PET-MAD (69 atoms): 144 s on 16 vCPUs (AMD EPYC).", "a search for a fragment's poses among spectators with the learned potential PET-MAD (75 atoms): 791 s on 16 vCPUs (Intel Xeon).", "a search for a step's saddles with the learned potential PET-MAD (76 atoms): 2,462 s on 16 vCPUs (Intel Xeon).", "rev-vdW-DF2 search for a saddle and its ends in our DFT code, with the learned potential PET-MAD choosing the steps (76 atoms): 484 s on 16 vCPUs (AMD EPYC).", "r²SCAN+rVV10 single point on a slab in our DFT code, with a search for lower electronic states, 2 runs (70 to 76 atoms): 138 to 189 s each on 16 vCPUs (AMD EPYC).", "optB88-vdW single point on a slab in our DFT code, with a search for lower electronic states, 2 runs (70 to 76 atoms): 42 s each on 16 vCPUs (AMD EPYC).", "RPBE single point on a slab in our DFT code, with a search for lower electronic states, 2 runs (70 to 76 atoms): 34 to 132 s each on 16 vCPUs (AMD EPYC, Intel Xeon).", "rev-vdW-DF2 force constants of an adsorbate by finite differences in our DFT code (76 atoms): 591 s on 16 vCPUs (AMD EPYC)."]}